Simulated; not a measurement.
{"formula": "TlU(PO4)2", "space_group": "P-3m1", "property": "refractive index and optical absorption", "method": {"name": "r²SCAN+U by independent particles, moved to HSE06's gap, without excitons, local fields, phonons or spin–orbit coupling", "program": "dft", "known_error": "We have no test on magnets, and in our tests on 54 other crystals with direct gaps over 1.2 eV, it missed the refractive index measured below the gap by 3% on average."}, "notes": ["In a magnet one shift for all transitions is crude, and those within an ion's own shell, which colour many such crystals, are missing. With Tl and uranium, spin–orbit coupling could lower the edge by anything from almost nothing to about 1.2 eV, and no value from this spectrum is corrected for that. If p, d or f levels of Tl and uranium form a band edge, spin–orbit coupling mixes them, which can brighten a weak or forbidden transition, though not one that parity forbids, and can shrink the spread between polarisations. r²SCAN+U misplaces the f levels of uranium, so the transitions from or to them are unreliable.", "Spin–orbit coupling, which is left out, splits a partly filled f shell, and may change the gap and this spectrum markedly.", "The onsets share the error of HSE06's gap. We have no test on such magnets, and in our tests on four magnetic dioxides of actinides HSE06 missed the measured gap by 0.3 eV on average.", "The remaining notes are on the crystal's structure and ground state.", "The ground state's moments on uranium are the spins alone, without the orbital moments that spin–orbit coupling brings. The real moments on uranium, and their order, may be quite different, or they may vanish.", "In our tests on UO₂, CeO₂ and CeF₃, the gap in r²SCAN+U was about 1 to 3 eV too narrow (against the measured gaps in Chen and Kaltsoyannis, J. Phys. Chem. C 126, 11426, 2022; Lukens et al., Chemical Science, 2023; and Itoh et al., Journal of Luminescence, 2009).", "With spin–orbit coupling a gap in r²SCAN+U is usually too narrow, so it needn't be nearer the real one than the gap without.", "r²SCAN+U can choose the wrong magnetic order, or give one to a crystal that really has none."], "caution": "The crystal's structure or ground state is in some doubt; see the notes after the results.", "values": {"refractive_index_at_long_wavelengths": 1.77, "electronic_permittivity": 3.13, "refractive_index_at_589_nm": 1.81, "refractive_index_at_589_nm_by_polarisation": {"across c": 1.81, "along c": 1.83}, "birefringence_at_long_wavelengths": 0.028, "birefringence_at_589_nm": 0.029, "abbe_number": 22, "onset_of_direct_absorption_at_1_per_μm_eV": 4.09, "onset_above_band_gap_eV": 0.22, "onset_of_direct_absorption_at_10_per_μm_eV": 4.22, "direct_absorption_at_589_nm_per_μm": 0, "efficiency_of_an_ideal_solar_cell_0.5_μm_thick_by_direct_absorption_percent": 0.0}, "structure": {"cell": {"a": 5.453, "c": 8.173}, "sites": [["Tl", "1a", 0, 0, 0], ["U", "1b", 0, 0, 0.5], ["P", "2d", "1/3", "2/3", 0.2678], ["O", "2d", "1/3", "2/3", 0.0871], ["O", "6i", 0.1815, 0.8185, 0.3437]], "relaxed_in": "r²SCAN+U (U = 1 eV on uranium)", "starting_structure": "a guess, made by putting other elements into another crystal's structure, and relaxing or resizing it with learned potentials"}, "ground_state": {"method": "r²SCAN+U", "program": "dft", "energy_above_hull_meV_per_atom": 15, "magnetic_order": "ferromagnetic", "kind_of_order_is_decided_in_this_method": false}, "notes_on_the_results": {"notes": ["Every transition is moved up by 1.26 eV, which makes the least direct gap 3.88 eV, as in HSE06. That is also its band gap, to within 0.02 eV.", "The transition across r²SCAN+U's least direct gap, at L, is forbidden or nearly so: its Kane energy 2|p|²/m is under 0.01 eV. No transition at that point up to 3.0 eV higher has a mean Kane energy of 1 eV.", "Some polarisation reaches 1 per μm at 4.06 eV, and at 4.15 eV all of them do, a spread of 0.09 eV. By axis, it is first reached at 4.06 eV across c and 4.15 eV along c.", "Up to 11 eV, the mean ε₂, smoothed by 0.1 eV, has 6 peaks, of which the lowest in energy and the most prominent are 2.8 at 4.5 eV, 3.1 at 7.6 eV, 3.5 at 8.7 eV and 2.8 at 9.7 eV.", "The remaining notes are on the crystal's structure and ground state.", "The magnetic order is undecided, since the lowest states are too close to rank with confidence.", "The gap depends on the order: in r²SCAN+U and on the same k-points, another state, with opposed spins and no net moment, has a gap that is 0.07 eV wider."]}, "run_times": {"this_property": ["HSE06 single point with band energies, 2 runs (12 atoms, 36 k-points, bands at 3 k-points, spin-polarised): 51 to 64 s each on 16 vCPUs (AMD EPYC).", "PBEsol+U single point, 2 runs (12 atoms, 18 k-points, spin-polarised): 13 to 16 s each on 4 vCPUs (Intel Xeon).", "PBEsol+U search for the lowest filling of the orbitals (12 atoms, 18 k-points, spin-polarised, light settings): 37 s on 4 vCPUs (Intel Xeon).", "r²SCAN+U single point with independent-particle optics, 2 runs (12 atoms, 288 k-points, spin-polarised): 17 s (1 k-point for the optics, 34 empty bands) and 2.3 min (55 empty bands, k·p interpolation between the k-points) on 16 vCPUs.", "Together these used 77 vCPU-minutes."]}}